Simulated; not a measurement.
{"formula": "Ba3SrIn2", "space_group": "Pmc2_1", "property": "magnetic moments under pressure", "method": {"name": "r²SCAN, from cells of slightly less and more volume with the shape and atoms relaxed, at 0 K", "program": "dft", "known_error": "In our tests of r²SCAN on three strongly magnetic metals, the net moment's fall with pressure was within 12% of the measured one in two of them, but three times too small in YFe₂, and in 29 crystals whose d ln m/d ln V was 1 or more, another meta-GGA found no magnetic order in half, and typically differed by a factor of two in the rest."}, "caution": "The crystal's structure or ground state is in some doubt; see the notes after the results.", "structure": {"cell": {"a": 5.883, "b": 10.968, "c": 8.051}, "sites": [["Ba", "2a", 0, 0.0615, 0], ["Ba", "2a", 0, 0.3241, 0.3514], ["Ba", "2b", 0.5, 0.1769, 0.7002], ["Sr", "2b", 0.5, 0.4419, 0.0478], ["In", "2a", 0, 0.36, 0.7983], ["In", "2b", 0.5, 0.1484, 0.251]], "relaxed_in": "r²SCAN", "starting_structure": "a calculated one from the Alexandria database"}, "values": {"log_moment_slope_with_log_volume": 3.28, "hydrostatic_bulk_modulus_GPa": 16.0}, "ground_state": {"method": "r²SCAN", "program": "dft", "energy_above_hull_meV_per_atom": 16, "magnetic_order": "antiferromagnetic", "kind_of_order_is_decided_in_this_method": false}, "notes_on_the_results": {"notes": ["With 2% less and more volume (steps of 0.02 in ln V), and the shape and atoms relaxed, in the same magnetic order, the pressure changes by +0.33 and −0.31 GPa, which is a bulk modulus of 16.0 GPa. Each 1% of volume changes a by 0.16%, b by 0.24% and c by 0.59%.", "The integral of the spin density's size, which is 0.18 μB per atom, changes by −7.87% when squeezed and by +5.26% when stretched, so d ln m/d ln V is 3.28.", "The remaining notes are on the crystal's structure and ground state.", "The magnetic order is undecided, since the lowest states are too close to rank with confidence. Only some starts reach its moments, and DFT often gives such a metal moments that the real one lacks, so this one's may not be real."]}, "run_times": {"this_property": ["r²SCAN relaxation in a fixed cell, 6 runs (24 atoms, 100 k-points, spin-polarised): from 2.3 min (1 step) to 10 min (4 steps) on 16 vCPUs (AMD EPYC), summing to 41 min."]}}